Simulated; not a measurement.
{"material": "amorphous SiO₂/largely crystalline HfO₂ with an oxide layer of 75% Th and 25% Al", "family": "dipole layers between amorphous silica and largely crystalline hafnia", "design": {"dopant": "Th", "codopant": "Al", "share": 25}, "added_cations_1e14_per_cm2": {"Al": 1.81, "Th": 5.44}, "method": "Learned potentials made this structure. NEP89 quenched the two films, and PET-MAD relaxed them, and then, with every mass set to 25 u, melted the middle of the stack at 5000 K, held it at 3200 K for 4.5 ps, cooled it to 1400 K in 9 ps and then to 100 K, and relaxed it. r²SCAN at 500 eV (PAW, Γ point, dipole correction) then relaxed it for up to 12 steps, towards 0.12 eV/Å. Atoms tagged 0 stayed where the potentials put them, and those tagged 2 moved as one body. The undoped stacks' and crystalline oxides' values were calculated beforehand in the DFT code, with the same PAW files. A threshold shift is the vacuum step of a blank, which is the same stack with a layer of HfO₂, less this stack's.", "check_against_measurements": "This method missed its check: for six elements, differences between mean shifts were 0.32 V off, where 0.25 was allowed and predicting no change gives 0.44. That supports a large change's direction, and not its size. The other quantities are unchecked. Measured with Al alone, in other stacks: +40 mV for each 10¹⁴/cm² (Suarez-Segovia et al., IEEE Electron Device Letters), and +0.12 V for 0.56 nm of its oxide (Zheng et al., IEEE Transactions on Electron Devices, 2022). No measured shift was compared for Th.", "limits": "There is no silicon channel, gate metal or fixed charge, and the layer was put at the interface by hand. The potentials have no explicit long-range electrostatics. PET-MAD's energies favour large dipoles more than r²SCAN's do, so it probably exaggerates differences between layers. The slab's free faces can set its gap. The melt's height is fixed by an assumed volume for each oxide, which the added thickness mostly repeats.", "note": "This is one small glass. Its step scatters from glass to glass by 0.6 to 1.2 V, depending on the layer, so only the mean of many is a prediction. A state's shares are as the DFT code divides it among the atoms, and another division would give other shares.", "zero_of_the_shifts": "The blank only adds HfO₂ to HfO₂, which should shift nothing, yet its vacuum step lies 0.26 ± 0.05 V from that of the stack with no layer, for an unknown cause. So the zero of these shifts is unsure by about that much, and those from the blank were mostly more negative than the measured ones. This layer's mean shift is negative from the blank and positive from the stack with no layer, so the calculation doesn't show which way it moves a threshold.", "threshold_shift_of_all_cells_V": {"mean": -0.252, "standard_error": 0.064, "cells": 127, "mean_from_the_stack_with_no_layer": 0.019}, "r2SCAN": {"vacuum_step_hafnia_less_silica_eV": -1.349, "slab_gap_eV": 4.543, "highest_filled_state_shares": {"O": 0.95, "Si": 0.0, "Hf": 0.04, "Th": 0.0, "Al": 0.0}, "lowest_empty_state_shares": {"O": 0.41, "Si": 0.0, "Hf": 0.49, "Th": 0.1, "Al": 0.0}, "threshold_shift_V": -0.195, "largest_force_left_eV_per_angstrom": 0.113, "dopants": {"Al": {"effective_coordination_number": 3.95, "oxygen_bond_angstrom": 1.746, "share_of_its_oxygens_on_Si": 0.62, "share_of_its_oxygens_on_Hf": 0.12}, "Th": {"effective_coordination_number": 5.72, "oxygen_bond_angstrom": 2.335, "share_of_its_oxygens_on_Si": 0.25, "share_of_its_oxygens_on_Hf": 0.64}}, "Si_O_Si_bridges": 43, "oxygens_on_one_Si": 10, "O_O_bonds": 0}, "structure_from_the_learned_potentials": {"cell_angstrom": [10.5, 10.5, 29.0], "elements": "O Si Si Si O O O Si O O O O O O O Si O O Si Si O O Si O O Si O O Si O Si O Si O Si O O O Si O O O O O Si Si O O O Si O O O O Si O O Si O O O O O Si O Si O Si Si Si O O O O O Hf O Hf O O Hf Hf Hf Hf Hf O O O Hf O O O O Hf O Hf O O O O O O O O O O O O O Hf O Hf Hf O Hf Hf O O O O Hf Hf O O O Hf O O Hf O Hf Hf Hf O O O Hf O O O O Hf O O Th O O O Th Al O Th O O Al O O Th O Th O Th O O O O O", "tags": "11101010011010101100010010001110100001111110111101101010100001010011101011112111111121212122222122121222122212212221111121112221112222112212212111111111111111111111111", "positions_angstrom": [[1.067, 6.59, 10.405], [6.223, 9.953, 10.068], [1.562, 7.042, 11.887], [6.634, 8.382, 7.398], [1.989, 3.765, 14.483], [3.826, 2.789, 8.713], [7.458, 10.404, 11.03], [9.465, 2.589, 8.166], [0.504, 2.255, 7.702], [3.871, 9.83, 13.296], [2.546, 8.269, 11.763], [0.215, 10.23, 7.659], [5.187, 9.125, 10.925], [9.564, 5.928, 5.978], [5.591, 0.789, 9.391], [0.152, 10.073, 6.024], [6.685, 5.392, 14.213], [6.617, 5.504, 11.43], [8.408, 1.641, 5.729], [4.251, 2.934, 7.173], [5.741, 6.997, 7.4], [3.443, 1.802, 13.794], [5.97, 5.375, 7.321], [7.142, 5.053, 6.257], [4.226, 5.236, 10.548], [5.689, 0.572, 5.991], [8.088, 7.968, 6.854], [10.138, 7.206, 8.289], [0.69, 1.645, 11.125], [2.479, 5.88, 12.574], [5.775, 4.726, 10.277], [8.391, 1.663, 7.364], [4.686, 1.993, 9.947], [6.766, 9.087, 8.84], [2.854, 0.858, 6.036], [1.548, 0.157, 5.364], [4.211, 0.313, 5.321], [1.548, 1.097, 9.849], [10.067, 6.692, 9.809], [0.366, 3.221, 10.912], [5.691, 3.123, 10.626], [8.648, 1.272, 13.093], [8.54, 3.773, 12.07], [4.683, 4.481, 6.874], [9.246, 7.832, 12.332], [4.257, 0.83, 12.806], [4.565, 4.475, 13.158], [8.863, 2.625, 9.67], [3.076, 2.492, 6.112], [6.515, 6.319, 12.871], [9.368, 5.266, 10.075], [6.43, 4.784, 8.756], [9.226, 7.777, 10.708], [9.149, 4.119, 7.769], [3.524, 4.788, 11.961], [2.651, 0.53, 7.647], [2.5, 7.095, 15.762], [9.586, 7.378, 6.755], [9.504, 0.503, 5.33], [8.792, 3.213, 5.33], [6.974, 1.133, 5.14], [4.001, 1.262, 11.259], [6.045, 9.573, 6.485], [2.227, 2.735, 13.28], [5.433, 1.809, 7.027], [8.686, 4.574, 6.275], [9.986, 0.578, 10.972], [8.749, 0.202, 11.902], [9.366, 3.788, 10.715], [1.196, 0.878, 8.281], [5.152, 7.186, 12.942], [10.424, 8.464, 5.858], [8.446, 2.744, 20.219], [10.15, 0.327, 17.987], [1.482, 2.743, 20.224], [8.588, 6.683, 18.571], [10.245, 1.376, 22.045], [3.25, 4.141, 19.704], [8.23, 6.334, 16.5], [8.181, 3.538, 15.356], [6.98, 4.682, 16.398], [10.295, 4.179, 19.741], [10.211, 9.39, 19.698], [6.71, 9.502, 19.699], [6.745, 5.155, 23.433], [6.758, 5.57, 18.36], [4.996, 9.107, 23.798], [8.655, 8.934, 15.594], [4.996, 7.739, 22.327], [5.449, 6.477, 16.374], [3.24, 3.904, 21.847], [6.744, 6.623, 22.039], [10.248, 3.904, 21.85], [10.244, 5.153, 23.436], [3.242, 1.375, 22.042], [8.531, 1.539, 18.591], [4.992, 3.858, 23.798], [1.497, 9.104, 23.799], [6.906, 0.392, 18.142], [10.244, 6.623, 22.043], [6.791, 8.159, 18.064], [1.497, 3.857, 23.81], [1.494, 1.046, 23.86], [8.494, 1.05, 23.859], [5.72, 9.022, 15.11], [8.491, 6.302, 23.857], [6.752, 3.902, 21.85], [4.996, 1.048, 23.852], [5.061, 2.807, 20.062], [4.995, 2.489, 22.326], [6.752, 9.152, 21.844], [1.39, 1.511, 18.574], [1.494, 7.738, 22.324], [1.493, 6.3, 23.857], [8.495, 7.74, 22.325], [5.001, 6.713, 18.492], [10.094, 8.084, 18.167], [1.531, 8.049, 20.047], [1.429, 0.069, 19.975], [3.442, 5.442, 17.94], [10.245, 10.4, 23.43], [3.22, 9.442, 19.672], [5.048, 8.036, 20.136], [10.159, 5.47, 18.13], [3.246, 6.624, 22.043], [6.747, 10.404, 23.429], [10.247, 9.153, 21.843], [7.091, 3.09, 18.019], [6.746, 4.146, 19.819], [8.454, 8.033, 20.166], [1.494, 2.491, 22.334], [8.497, 2.493, 22.332], [3.244, 10.4, 23.429], [8.5, 3.858, 23.808], [4.649, 0.658, 15.928], [8.552, 5.27, 20.064], [3.244, 5.152, 23.434], [6.748, 1.374, 22.039], [4.921, 0.046, 19.69], [4.996, 6.3, 23.86], [8.498, 9.107, 23.8], [7.045, 7.9, 16.059], [3.244, 9.152, 21.842], [4.937, 5.315, 19.994], [1.497, 6.767, 17.991], [3.503, 8.182, 18.054], [2.877, 0.171, 17.893], [2.968, 2.818, 18.156], [4.986, 1.689, 17.854], [6.036, 0.233, 14.929], [5.812, 0.996, 13.304], [3.18, 9.369, 15.78], [1.153, 1.605, 12.701], [5.213, 3.692, 16.076], [4.219, 8.474, 12.172], [10.244, 2.78, 18.273], [1.231, 10.184, 15.402], [9.6, 0.214, 15.097], [7.893, 7.217, 12.948], [3.701, 5.176, 15.213], [7.498, 1.0, 15.436], [7.156, 3.035, 13.554], [1.561, 5.256, 19.811], [2.661, 3.435, 11.853], [9.226, 9.402, 12.816], [8.524, 0.065, 20.019], [0.191, 7.237, 12.792]]}, "structure_after_r2SCAN": {"cell_angstrom": [10.5, 10.5, 29.0], "elements": "O Si Si Si O O O Si O O O O O O O Si O O Si Si O O Si O O Si O O Si O Si O Si O Si O O O Si O O O O O Si Si O O O Si O O O O Si O O Si O O O O O Si O Si O Si Si Si O O O O O Hf O Hf O O Hf Hf Hf Hf Hf O O O Hf O O O O Hf O Hf O O O O O O O O O O O O O Hf O Hf Hf O Hf Hf O O O O Hf Hf O O O Hf O O Hf O Hf Hf Hf O O O Hf O O O O Hf O O Th O O O Th Al O Th O O Al O O Th O Th O Th O O O O O", "tags": "11101010011010101100010010001110100001111110111101101010100001010011101011112111111121212122222122121222122212212221111121112221112222112212212111111111111111111111111", "positions_angstrom": [[1.074, 6.605, 10.398], [6.226, 9.97, 10.052], [1.55, 7.046, 11.885], [6.634, 8.382, 7.398], [2.035, 3.804, 14.448], [3.826, 2.789, 8.713], [7.468, 10.374, 11.02], [9.465, 2.589, 8.166], [0.504, 2.255, 7.702], [3.872, 9.873, 13.233], [2.505, 8.298, 11.787], [0.215, 10.23, 7.659], [5.151, 9.156, 10.874], [9.564, 5.928, 5.978], [5.642, 0.831, 9.387], [0.152, 10.073, 6.024], [6.692, 5.437, 14.13], [6.616, 5.601, 11.359], [8.408, 1.641, 5.729], [4.251, 2.934, 7.173], [5.741, 6.997, 7.4], [3.471, 1.838, 13.737], [5.97, 5.375, 7.321], [7.142, 5.053, 6.257], [4.215, 5.258, 10.489], [5.689, 0.572, 5.991], [8.088, 7.968, 6.854], [10.138, 7.206, 8.289], [0.697, 1.66, 11.107], [2.494, 5.891, 12.547], [5.769, 4.757, 10.261], [8.391, 1.663, 7.364], [4.711, 2.02, 9.931], [6.766, 9.087, 8.84], [2.854, 0.858, 6.036], [1.548, 0.157, 5.364], [4.211, 0.313, 5.321], [1.57, 1.116, 9.841], [10.074, 6.699, 9.804], [0.355, 3.233, 10.904], [5.698, 3.158, 10.631], [8.672, 1.327, 13.0], [8.51, 3.85, 12.019], [4.683, 4.481, 6.874], [9.25, 7.86, 12.318], [4.279, 0.864, 12.751], [4.603, 4.486, 13.062], [8.852, 2.628, 9.664], [3.076, 2.492, 6.112], [6.503, 6.376, 12.809], [9.382, 5.272, 10.034], [6.43, 4.784, 8.756], [9.218, 7.772, 10.699], [9.149, 4.119, 7.769], [3.524, 4.801, 11.904], [2.651, 0.53, 7.647], [2.568, 7.18, 15.643], [9.586, 7.378, 6.755], [9.504, 0.503, 5.33], [8.792, 3.213, 5.33], [6.974, 1.133, 5.14], [3.996, 1.288, 11.214], [6.045, 9.573, 6.485], [2.244, 2.769, 13.25], [5.433, 1.809, 7.027], [8.686, 4.574, 6.275], [10.007, 0.579, 10.914], [8.771, 0.217, 11.852], [9.362, 3.805, 10.687], [1.196, 0.878, 8.281], [5.124, 7.219, 12.899], [10.424, 8.464, 5.858], [8.548, 2.89, 20.044], [10.225, 0.458, 17.787], [1.572, 2.884, 20.042], [8.674, 6.816, 18.407], [10.338, 1.53, 21.866], [3.335, 4.279, 19.53], [8.318, 6.407, 16.341], [8.268, 3.617, 15.249], [7.077, 4.759, 16.28], [10.378, 4.31, 19.565], [10.301, 9.538, 19.526], [6.804, 9.627, 19.518], [6.838, 5.309, 23.255], [6.847, 5.713, 18.22], [5.089, 9.261, 23.619], [8.734, 9.028, 15.477], [5.089, 7.893, 22.149], [5.52, 6.551, 16.229], [3.334, 4.058, 21.669], [6.838, 6.776, 21.86], [10.341, 4.058, 21.672], [10.337, 5.307, 23.258], [3.336, 1.529, 21.864], [8.616, 1.668, 18.426], [5.085, 4.011, 23.62], [1.59, 9.257, 23.621], [6.995, 0.524, 18.002], [10.337, 6.777, 21.864], [6.878, 8.281, 17.866], [1.59, 4.011, 23.632], [1.587, 1.2, 23.681], [8.588, 1.204, 23.68], [5.801, 9.076, 14.949], [8.584, 6.455, 23.678], [6.845, 4.056, 21.672], [5.089, 1.202, 23.673], [5.143, 2.953, 19.882], [5.088, 2.643, 22.148], [6.845, 9.306, 21.666], [1.483, 1.648, 18.386], [1.587, 7.892, 22.146], [1.587, 6.454, 23.679], [8.588, 7.894, 22.147], [5.093, 6.847, 18.328], [10.19, 8.215, 18.012], [1.625, 8.202, 19.877], [1.502, 0.229, 19.803], [3.522, 5.567, 17.779], [10.338, 10.554, 23.252], [3.304, 9.593, 19.501], [5.157, 8.174, 19.963], [10.243, 5.598, 17.97], [3.34, 6.778, 21.864], [6.84, 10.557, 23.251], [10.34, 9.306, 21.665], [7.172, 3.218, 17.878], [6.834, 4.292, 19.658], [8.528, 8.182, 19.989], [1.587, 2.645, 22.155], [8.59, 2.647, 22.153], [3.337, 10.554, 23.251], [8.593, 4.012, 23.63], [4.764, 0.697, 15.82], [8.639, 5.417, 19.906], [3.337, 5.306, 23.256], [6.841, 1.528, 21.861], [5.005, 0.179, 19.521], [5.09, 6.454, 23.682], [8.591, 9.26, 23.622], [7.15, 7.963, 15.862], [3.337, 9.306, 21.664], [5.017, 5.464, 19.838], [1.575, 6.893, 17.849], [3.585, 8.309, 17.895], [2.969, 0.305, 17.736], [3.06, 2.948, 17.982], [5.074, 1.813, 17.703], [6.138, 0.271, 14.827], [5.841, 1.022, 13.21], [3.253, 9.456, 15.643], [1.156, 1.632, 12.69], [5.318, 3.742, 15.933], [4.192, 8.508, 12.122], [10.333, 2.911, 18.092], [1.304, 10.293, 15.313], [9.699, 0.33, 15.031], [7.859, 7.316, 12.944], [3.802, 5.267, 15.12], [7.558, 1.095, 15.334], [7.153, 3.068, 13.499], [1.648, 5.397, 19.645], [2.658, 3.453, 11.806], [9.28, 9.434, 12.766], [8.631, 0.214, 19.854], [0.172, 7.216, 12.787]]}, "run_times": ["melt and quench of 2 cells with the learned potential PET-MAD, 64 runs (167 atoms): 3,600 to 5,682 s each on 4 vCPUs (AMD EPYC).", "r²SCAN relaxation, 127 runs (167 atoms): 162 to 1,112 s each on 16 vCPUs (AMD EPYC, Intel Xeon).", "HSE06 single point, 4 runs (167 atoms): 688 to 862 s each on 16 vCPUs (AMD EPYC, Intel Xeon)."]}